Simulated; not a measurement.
{"formula": "ZrCrSi", "space_group": "P4/nmm", "property": "electric field gradients and quadrupole couplings", "method": {"name": "r²SCAN", "program": "dft", "known_error": "In our tests on 74 crystals, none a known magnet or with a U, 83 quadrupole couplings lay typically 10% from the measured ones, but small ones can be far off, and in four salts with nearly degenerate d orbitals Fe's Mössbauer splittings were mostly 1.6 to 3 times too large."}, "notes": ["The gradients are for atoms at rest. Vzz is the tensor's principal value of largest size. A coupling is the size of eQVzz/h, for the isotope's tabulated quadrupole moment Q (Stone, IAEA, INDC(NDS)-0833, 2021).", "The gradients are those of the magnetic state, whose order, uneven filling of the orbitals or slight distortion can give a site a gradient or an asymmetry that the structure's symmetry forbids. Where it makes a site's atoms differ, the largest is given. An NQR line leaves out the hyperfine field of that order, which would split it.", "The remaining notes are on the crystal's structure and ground state.", "r²SCAN can give a metal moments that are too large, or that the real one lacks, and can choose the wrong order.", "r²SCAN's large moments on Cr made several metals' volumes over 5% too large in our tests."], "caution": "Some of these results are doubtful; see the notes after them.", "structure": {"origin_choice": 2, "cell": {"a": 3.753, "c": 7.061}, "sites": [["Zr", "2c", 0.25, 0.25, 0.3541], ["Cr", "2a", 0.75, 0.25, 0], ["Si", "2c", 0.25, 0.25, 0.7515]], "relaxed_in": "r²SCAN", "starting_structure": "a guess, made by putting other elements into another crystal's structure, and relaxing or resizing it with learned potentials"}, "values": {"sites": {"Zr": {"Vzz_1e21_V_per_m2": -1.42, "asymmetry": 0.0, "isotope": "91Zr", "quadrupole_coupling_size_MHz": 6.02, "highest_NQR_line_MHz": 1.81}, "Cr": {"Vzz_1e21_V_per_m2": 0.47, "asymmetry": 0.0, "Vzz_axis": "along c", "isotope": "53Cr", "quadrupole_coupling_size_MHz": 1.69, "highest_NQR_line_MHz": 0.844}, "Si": {"Vzz_1e21_V_per_m2": 0.19, "asymmetry": 0.0}}}, "ground_state": {"method": "r²SCAN", "program": "dft", "energy_above_hull_meV_per_atom": 0, "magnetic_order": "antiferromagnetic"}, "notes_on_the_results": {"notes": ["By Löwdin's projections, Cr's d orbitals hold 5.03 electrons, and dxy + dx²−y² − (dxz + dyz)/2 − dz² is +0.09, with z along the axis of Vzz. These counts move charge from anions to cations, so they compare only between sites with like neighbours, and to about 0.03 electron. A positive imbalance makes Vzz more positive, but uneven p orbitals, which aren't counted, often outweigh it.", "At Zr and Si, a coarser mesh of k-points may change the gradient by up to a quarter, or by 0.04 × 10²¹ V/m² where it is small."]}, "run_times": {"this_property": ["r²SCAN single point with electric field gradients, 2 runs (12 atoms, spin-polarised): 14 s (972 k-points) and 23 s (484 k-points) on 16 vCPUs.", "r²SCAN single point (12 atoms, 484 k-points, spin-polarised): 10 s on 16 vCPUs (Intel Xeon).", "Together these used 13 vCPU-minutes."]}}